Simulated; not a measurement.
{"formula": "Ba2BiIrO6", "space_group": "Fm-3m", "property": "phonon spectrum", "method": {"name": "harmonic phonons by finite displacements in r²SCAN", "program": "Our DFT code for the forces and phonopy 4.13 for the interpolation, with our own scripts for the force constants and sums", "known_error": "In our tests of r²SCAN, 11 of 136 crystals with a measured structure had an imaginary mode, and in 7 crystals whose lowest mode was at 20i to 73i cm⁻¹, VASP's lay within 9 cm⁻¹ of it."}, "notes": ["The force constants are from frozen waves at 3 distinct wavevectors, on a superlattice that is at least 12 Å across.", "The electrons are smeared by 0.15 eV, which weakens any anomaly that comes from the Fermi surface.", "The zone's boundary is listed only where a wave doubles the cell.", "The k-points can move a metal's low modes far: in our tests a denser mesh raised one by half in one metal, and made a large imaginary one real in another.", "The spectrum is that of this magnetic state, and weak moments that the real metal lacks could hide an instability.", "The dispersion's lines are in the reciprocal axes of the conventional cell, and run from Γ up to the wave that doubles the primitive cell. A point with * is interpolated, which is least sure for the lowest branches, and can make a real mode imaginary.", "A negative frequency is an imaginary one.", "The vibrations are calculated without spin–orbit coupling, which can shift them with such heavy atoms.", "The remaining notes are on the crystal's structure and ground state.", "Without a U, r²SCAN can turn an insulating oxide or halide with moments into a metal.", "The magnetic orders were compared without spin–orbit coupling, which is strong on Ir, and can change which is lowest.", "r²SCAN can give a metal moments that are too large, or that the real one lacks, and can choose the wrong order."], "caution": "Some of these results are doubtful; see the notes after them.", "values": {"has_imaginary_modes": true, "most_imaginary_frequency_cm-1": -525, "most_imaginary_at": "X", "highest_frequency_cm-1": 720, "optical_frequencies_at_gamma_cm-1": [-93, -93, -93, 85, 85, 85, 89, 89, 89, 128, 128, 128, 192, 192, 192, 256, 256, 256, 283, 283, 283, 369, 369, 433, 433, 433, 720], "frequencies_at_zone_boundary_cm-1": {"X": [-525, -66, 53, 53, 68, 69, 69, 86, 86, 89, 96, 115, 118, 118, 121, 121, 202, 222, 222, 222, 222, 279, 279, 325, 344, 419, 430, 430, 471, 635], "L": [-299, -299, 20, 57, 57, 67, 75, 75, 78, 78, 81, 109, 109, 120, 151, 159, 159, 177, 224, 224, 261, 261, 276, 276, 303, 333, 480, 567, 567, 704]}, "dispersion_cm-1": {"(ζ, 0, 0)": {"ζ = 0": [-93, -93, -93, 0, 0, 0, 85, 85, 85, 89, 89, 89, 128, 128, 128, 192, 192, 192, 256, 256, 256, 283, 283, 283, 369, 369, 433, 433, 433, 720], "ζ = 1/2*": [-243, -79, 22, 42, 42, 45, 45, 73, 78, 78, 80, 93, 93, 120, 126, 126, 200, 200, 204, 246, 246, 284, 284, 288, 292, 326, 445, 445, 569, 674], "ζ = 1": [-525, -66, 53, 53, 68, 69, 69, 86, 86, 89, 96, 115, 118, 118, 121, 121, 202, 222, 222, 222, 222, 279, 279, 325, 344, 419, 430, 430, 471, 635]}, "(ζ, ζ, 0)": {"ζ = 0": [-93, -93, -93, 0, 0, 0, 85, 85, 85, 89, 89, 89, 128, 128, 128, 192, 192, 192, 256, 256, 256, 283, 283, 283, 369, 369, 433, 433, 433, 720], "ζ = 1/2*": [-323, -237, 33, 43, 52, 65, 66, 72, 74, 80, 85, 94, 109, 129, 138, 161, 163, 205, 206, 225, 242, 261, 272, 274, 321, 321, 456, 525, 563, 692], "ζ = 1": [-525, -66, 53, 53, 68, 69, 69, 86, 86, 89, 96, 115, 118, 118, 121, 121, 202, 222, 222, 222, 222, 279, 279, 325, 344, 419, 430, 430, 471, 635]}, "(ζ, ζ, ζ)": {"ζ = 0": [-93, -93, -93, 0, 0, 0, 85, 85, 85, 89, 89, 89, 128, 128, 128, 192, 192, 192, 256, 256, 256, 283, 283, 283, 369, 369, 433, 433, 433, 720], "ζ = 1/4*": [-140, -140, -67, -44, -44, 44, 44, 66, 79, 85, 85, 95, 95, 99, 149, 186, 188, 188, 228, 228, 268, 268, 278, 280, 280, 308, 478, 519, 519, 697], "ζ = 1/2": [-299, -299, 20, 57, 57, 67, 75, 75, 78, 78, 81, 109, 109, 120, 151, 159, 159, 177, 224, 224, 261, 261, 276, 276, 303, 333, 480, 567, 567, 704]}}, "density_of_states": {"bin_width_cm-1": 40, "percent_of_modes": [2, 18, 16, 7, 4, 10, 10, 5, 4, 0, 1, 4, 2, 3, 1, 0, 1, 3], "percent_imaginary": 9.3}, "mean_frequency_cm-1": null, "zero_point_energy_meV_per_atom": null, "vibrational_entropy_J_per_K_mol_atoms": null, "isochoric_heat_capacity_J_per_K_mol_atoms": null}, "structure": {"cell": {"a": 8.498}, "sites": [["Ba", "8c", 0.25, 0.25, 0.25], ["Bi", "4a", 0, 0, 0], ["Ir", "4b", 0.5, 0.5, 0.5], ["O", "24e", 0.2683, 0, 0]], "relaxed_in": "r²SCAN", "starting_structure": "a calculated one from the Materials Project"}, "ground_state": {"method": "r²SCAN", "program": "our DFT code", "energy_above_hull_meV_per_atom": 26, "magnetic_order": "ferromagnetic"}, "notes_on_the_results": {"notes": ["The imaginary modes weren't calculated again with more k-points, although too few can make one where the bands are steep.", "There are imaginary modes at 3 of the 3 wavevectors that were calculated. The lowest calculated mode is 525i cm⁻¹ at X. It has 100% of its kinetic energy on O, and moves the atoms mostly across the wavevector. O moves furthest. So in r²SCAN the crystal would distort at 0 K, but that functional can invent such a mode in a magnetic metal. In our test it gave a stable ferromagnet (hcp Co) a mode of about 250i cm⁻¹ in two codes, where PBEsol has a real one at 266 cm⁻¹.", "The sums over the modes don't count as values, since they need every mode to be real. With every imaginary mode, which is 9.3% of all, taken as a real one of the same size, the sums over the zone give a mean frequency of 215 cm⁻¹, a zero-point energy of 40.0 meV per atom, and at 298 K an entropy of 32.9 and a heat capacity of 22.1 J/(K·mol of atoms). The lowest gap in the spectrum runs from 572 to 635 cm⁻¹.", "It's calculated as a metal, without LO–TO splitting, so if the real crystal has a gap, the top of each band of modes may be too low.", "The forces are those of its calculated ferromagnetic order at 0 K.", "The remaining notes are on the crystal's structure and ground state.", "Another structure of this formula, one from the Materials Project in space group P-1, lies 5 meV per atom below the crystal.", "The Ir ions lie on a symmetry axis and, by a rough count from the net moment, may have their d level partly filled. Uniform strains that split it led to no clearly lower state, but no run started from a Jahn–Teller distortion that alternates from ion to ion. So r²SCAN could have missed a gap that needs such a distortion, or an order of the orbitals or charges.", "Spin–orbit coupling takes the ground state's density of states at the Fermi level from 0.41 to 0.18 per eV per atom."]}, "run_times": {"this_property": ["Our DFT code, r²SCAN single point (10 atoms, 8×8×8 k-mesh, spin-polarised): 27 s on 4 vCPUs (AMD EPYC).", "Our DFT code, r²SCAN single point, 12 runs (spin-polarised): from 49 s (10 atoms, 8×8×8 k-mesh) to 2.6 min (20 atoms, 256 k-points) on 16 vCPUs (AMD EPYC), summing to 23 min.", "phonopy, phonon spectrum and thermal properties from given force constants (10 atoms): 2 s on 4 vCPUs (AMD EPYC).", "phonopy, phonon density of states from given force constants (10 atoms): 2 s on 4 vCPUs (AMD EPYC).", "phonopy, phonon dispersion from given force constants (10 atoms): 2 s on 4 vCPUs (AMD EPYC).", "Together these used 6.1 vCPU-hours."]}}